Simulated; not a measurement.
{"title": "In (adatom) + Ge (top layer) → In (top layer) + Ge (adatom), on Ge(001)-2×1, with its path", "sort": "an adatom's exchange into the top layer", "process": "epitaxy on Ge from the vapour, or its doping, pretreatment or contamination", "equation": "In (adatom) + Ge (top layer) → In (top layer) + Ge (adatom)", "surface": "Ge(001)-2×1: rows of dimers, eight to a cell. It is clean. Before the step it holds one adatom, in the lowest place that was found outside the top layer. The displaced atom ends wherever the lowest path that was found leaves it, which needn't be its own lowest place.", "series": [{"series": "an adatom's exchange into the top layer, as the dopant changes (crystal: Ge; face: (001)-2×1; cover: none)", "what_changes": "the dopant", "here": "In"}, {"series": "an adatom's exchange into the top layer, as the crystal changes (dopant: In; face: (001)-2×1; cover: none)", "what_changes": "the crystal", "here": "Ge"}], "method": {"slab": "The slab has 7 atomic layers, and was built at the bulk's r²SCAN+rVV10 lattice constants. Its lowest two layers are held, as is the underside's ending of H. The top's reconstruction and cover were chosen, and weren't tested against others. For this record DFT relaxed all but the 64 held atoms of the slab's 145 (InGe₁₁₂H₃₂), in a periodic cell of 16.00 by 16.00 Å at 90° (2.56 nm²) that is 25 Å high.", "dft": "Plane-wave PAW DFT in our DFT code, with a cutoff of 510 eV (around which the plane waves fade out), the single k-point (0.25, 0.25), Gaussian smearing of 0.02 eV and a dipole correction. Structures were converged on r²SCAN+rVV10's own forces, to 0.03 eV/Å unless a doubt says otherwise, by our optimiser, in which a learned potential only chooses the next point. Each energy is then a single point with a search for lower electronic states, magnetic ones included. The values in HSE06-D3(BJ), rev-vdW-DF2 and RPBE are such single points on r²SCAN+rVV10's structures, and not those methods' own minima or saddles. RPBE has no dispersion term, so can put a state that dispersion binds, as it does a large adsorbed molecule, far too high.", "search": "Paths were searched with the potential PET-MAD (PET-MAD-S 1.6, learned from r²SCAN without spin), with D3(BJ) added. It relaxed 32 chains of images to 4 given ends, and found 32 paths, repeats included. 6 of the lowest paths were then tried in DFT. The record gives one that runs downhill from the gas if there is one, and otherwise the lowest, preferring those without side reactions. Each saddle has a negative curvature in DFT, and was followed down on both sides. A lower path, or another reaction altogether, may exist.", "zero_point_terms": "They are harmonic, from the vibrations of 6 atoms at and around the reacting bonds, with all the others held. Each is for r²SCAN+rVV10's own states, and needn't suit a method whose value is between others. ", "warnings": "The optimiser's points go through the program's interface for dynamics, which can warn of a trajectory's energy whenever the search jumps to an unrelated structure. A real change of electronic state at a given structure shows against its single point, and is then listed as a doubt."}, "known_errors": ["This sort of step hasn't been checked against measurements. Where 17 of our saddles' energies from the gas were set against experiments, mostly for small molecules on silicon and metals, r²SCAN+rVV10 was off by 0.38 eV on average (70% of their mean size), and too low in 16. On the same structures the error was 0.30 eV (55%) in rev-vdW-DF2, 0.28 eV (51%) in RPBE.", "In 94 random steps of this kind, a second search with two to four times the tries found a path more than 0.1 eV lower, or one with no barrier, in 6, where barriers averaged 1.0 eV. Six slower ones hadn't ended, and neither search can find a mechanism that wasn't among its routes.", "On our structures, mostly of non-metals, VASP's single points repeated 133 of r²SCAN+rVV10's barriers to 0.008 eV on average (1% of their mean size), and 159 reaction energies to 0.012 eV (1%). A finer k-mesh moved such values by under 0.01 eV on average (under 1%), and by 0.17 eV at most.", "Energies are electronic ones, extrapolated to no smearing, with no zero-point, thermal or entropy terms and no spin–orbit coupling. They hold for this slab and coverage, and the slab's size wasn't varied for this case."], "reacting_bonds": {"site_and_mechanism": "the In adatom takes a top Ge atom's place, and pushes it out onto the surface"}, "outcome": "4 saddles were found on the path.", "values": [{"quantity": "barrier", "definition": "The energy of saddle 2 less that of the surface before the step. It's the path's largest rise from a minimum to a later saddle.", "eV": {"r²SCAN+rVV10": 1.26, "HSE06-D3(BJ)": 1.42, "rev-vdW-DF2": 1.05, "RPBE": 1.11}, "agreement": "The slab's 3 methods with dispersion span 0.37 eV, or 29% of r²SCAN+rVV10's value.", "zero_point_term_to_add_eV": {"r²SCAN+rVV10": -0.02}}, {"quantity": "reverse barrier", "definition": "The energy of saddle 2 less that of the path's end. It's the largest such rise on the way back from the path's end.", "eV": {"r²SCAN+rVV10": 0.91, "HSE06-D3(BJ)": 0.98, "rev-vdW-DF2": 0.6, "RPBE": 0.56}, "agreement": "The slab's 3 methods with dispersion span 0.38 eV, or 42% of r²SCAN+rVV10's value.", "zero_point_term_to_add_eV": {"r²SCAN+rVV10": -0.02}}, {"quantity": "reaction energy", "definition": "The energy of the path's end less that of the surface before the step. It's negative where the step releases energy. The product is the minimum in which this path ends, and may not be the lowest.", "eV": {"r²SCAN+rVV10": 0.35, "HSE06-D3(BJ)": 0.44, "rev-vdW-DF2": 0.46, "RPBE": 0.54}, "agreement": "The slab's 3 methods with dispersion agree on the sign, and span 0.11 eV, or 31% of r²SCAN+rVV10's value. RPBE, without dispersion, has the same sign as r²SCAN+rVV10.", "zero_point_term_to_add_eV": {"r²SCAN+rVV10": 0.0}}, {"quantity": "reaction energy to the lowest product found", "definition": "The same equation's energy, to the lowest product found, which DFT relaxed from a like state that this or another case had reached on the same face. This case's series take this value. In it Ge11 is bonded to Ge4, Ge16 and Ge32; In145 is bonded to Ge23, Ge27 and Ge12.", "eV": {"r²SCAN+rVV10": 0.18, "HSE06-D3(BJ)": 0.29, "rev-vdW-DF2": 0.34, "RPBE": 0.46}, "agreement": "The slab's 3 methods with dispersion agree on the sign, and span 0.16 eV, or 89% of r²SCAN+rVV10's value. RPBE, without dispersion, has the same sign as r²SCAN+rVV10."}], "rate_constants": {"about": "log₁₀ of rates in s⁻¹ over one saddle at one site, by harmonic transition-state theory. Each takes its method's energies, and r²SCAN+rVV10's quantum vibrations of the atoms that the zero-point terms cover, with those under 50 cm⁻¹ raised to that. The spread is that of the methods with dispersion. It isn't the whole error, since tunnelling, other paths, anharmonic motion and the other atoms' entropy are left out. None is given where a barrier is too low for the theory, or from a molecule that the method binds by under 3kT. They haven't been checked against measurements, and aren't rates of growth or etching.", "tables": [{"of": "From the surface before the step over saddle 2.", "rates": [{"celsius": 300, "log10_per_second": {"r²SCAN+rVV10": 1.9, "HSE06-D3(BJ)": 0.5, "rev-vdW-DF2": 3.7, "RPBE": 3.2}, "spread_in_decades": 3.2}, {"celsius": 400, "log10_per_second": {"r²SCAN+rVV10": 3.5, "HSE06-D3(BJ)": 2.3, "rev-vdW-DF2": 5.1, "RPBE": 4.7}, "spread_in_decades": 2.8}, {"celsius": 500, "log10_per_second": {"r²SCAN+rVV10": 4.7, "HSE06-D3(BJ)": 3.7, "rev-vdW-DF2": 6.1, "RPBE": 5.7}, "spread_in_decades": 2.4}]}, {"of": "Backwards from the path's end over saddle 2. ", "rates": [{"celsius": 300, "log10_per_second": {"r²SCAN+rVV10": 5.3, "HSE06-D3(BJ)": 4.7, "rev-vdW-DF2": 8.1, "RPBE": 8.4}, "spread_in_decades": 3.4}, {"celsius": 400, "log10_per_second": {"r²SCAN+rVV10": 6.5, "HSE06-D3(BJ)": 6.0, "rev-vdW-DF2": 8.9, "RPBE": 9.1}, "spread_in_decades": 2.9}, {"celsius": 500, "log10_per_second": {"r²SCAN+rVV10": 7.4, "HSE06-D3(BJ)": 6.9, "rev-vdW-DF2": 9.4, "RPBE": 9.7}, "spread_in_decades": 2.5}]}]}, "notes": ["HSE06-D3(BJ)'s values are less sure, since the program warned of saddle 2 (gap may close)."], "states": {"about": "All of these are r²SCAN+rVV10's, unless a key names another method. An atom's number is its place in the cell, and a bonded neighbour is any atom within about 1.3 times the sum of the covalent radii, which at a saddle can be a mere contact. Energies count from the surface before the step, with any arriving gas far away. An imaginary wavenumber is from DFT's curvature along a direction that the optimiser's model gave, so its size is a lower limit. Bader's charges are left out where their basins were doubtful, and on a slab with covalent bonds between like atoms, where their signs can mislead. Löwdin's are on another scale, and are too positive by the electrons that their orbitals miss, as their mean shows. Atoms' moments are Hirshfeld's. A slab's gap and edges are those of the whole thin slab at its k-points, surface states and underside included, so they aren't the material's own. Those points omit Γ, so they can overstate even the slab's gap, and serve only to compare states. The dipole is the whole cell's, and is positive where its positive end is on top.", "in_order": [{"state": "the surface before the step", "is": "a minimum", "energy_eV": 0.0, "bonded_neighbours_Å": {"Ge6": "Ge18 2.47, Ge22 2.50, Ge5 2.60, In145 2.84", "In145": "Ge6 2.84, Ge10 2.92, Ge22 3.12"}, "loewdin_charges_e": {"Ge6": -0.03, "In145": 0.26, "mean of all atoms": 0.03}, "moments_muB": {"cell": 1.0, "Ge6": 0.29, "In145": 0.23}, "gap_eV": {"r²SCAN+rVV10": 0.39, "HSE06-D3(BJ)": 0.65}, "band_edges_from_the_vacuum_eV": {"r²SCAN+rVV10": {"highest_filled": -4.69, "lowest_empty": -4.3}, "HSE06-D3(BJ)": {"highest_filled": -4.71, "lowest_empty": -4.06}}, "dipole_e_Å": 0.07}, {"state": "the path's start", "is": "a minimum", "energy_eV": 0.0}, {"state": "saddle 1", "is": "a saddle", "energy_eV": 0.09, "imaginary_wavenumber_per_cm": 13, "bonded_neighbours_Å": {"Ge6": "Ge18 2.48, Ge22 2.50, Ge5 2.60, In145 2.78", "In145": "Ge6 2.78, Ge7 3.06"}, "loewdin_charges_e": {"Ge6": -0.04, "In145": 0.35, "mean of all atoms": 0.03}, "moments_muB": {"cell": 1.0, "Ge6": 0.3, "In145": 0.16}, "gap_eV": {"r²SCAN+rVV10": 0.35, "HSE06-D3(BJ)": 0.62}, "dipole_e_Å": 0.09, "other_bonds_since_the_reactants": "Ge7–In145 formed, and Ge10–In145 parted"}, {"state": "intermediate 1", "is": "a minimum", "energy_eV": 0.08, "other_bonds_since_the_reactants": "Ge7–In145 formed, and Ge10–In145 parted"}, {"state": "saddle 2", "is": "a saddle", "energy_eV": 1.26, "imaginary_wavenumber_per_cm": 78, "bonded_neighbours_Å": {"Ge6": "Ge22 2.56, Ge10 2.66, Ge5 2.72, In145 2.66", "In145": "Ge6 2.66, Ge18 2.70, Ge22 3.02"}, "loewdin_charges_e": {"Ge6": 0.03, "In145": 0.23, "mean of all atoms": 0.03}, "moments_muB": {"cell": 1.0, "Ge5": 0.32, "Ge6": 0.11}, "gap_eV": {"r²SCAN+rVV10": 0.19, "HSE06-D3(BJ)": 0.36}, "dipole_e_Å": -0.08, "other_bonds_since_the_reactants": "Ge6–Ge10 and Ge18–In145 formed, and Ge6–Ge18 and Ge10–In145 parted"}, {"state": "intermediate 2", "is": "a minimum", "energy_eV": 0.71, "other_bonds_since_the_reactants": "Ge5–In145, Ge6–Ge9 and Ge18–In145 formed, and Ge6–Ge18, Ge6–Ge22 and Ge10–In145 parted"}, {"state": "saddle 3", "is": "a saddle", "energy_eV": 0.72, "imaginary_wavenumber_per_cm": 29, "bonded_neighbours_Å": {"Ge6": "Ge5 2.44, Ge9 2.60, Ge21 3.00, In145 3.06", "In145": "Ge22 2.60, Ge18 2.63, Ge5 2.84, Ge6 3.06"}, "loewdin_charges_e": {"Ge6": 0.17, "In145": 0.27, "mean of all atoms": 0.03}, "moments_muB": {"cell": 1.0, "Ge9": 0.26, "Ge6": 0.18}, "gap_eV": {"r²SCAN+rVV10": 0.42, "HSE06-D3(BJ)": 0.66}, "dipole_e_Å": 0.01, "other_bonds_since_the_reactants": "Ge5–In145, Ge6–Ge9, Ge6–Ge21 and Ge18–In145 formed, and Ge6–Ge18, Ge6–Ge22 and Ge10–In145 parted"}, {"state": "intermediate 3", "is": "a minimum", "energy_eV": 0.7, "other_bonds_since_the_reactants": "Ge5–In145, Ge6–Ge9, Ge6–Ge21 and Ge18–In145 formed, and Ge6–Ge18, Ge6–Ge22, Ge6–In145 and Ge10–In145 parted"}, {"state": "saddle 4", "is": "a saddle", "energy_eV": 0.72, "imaginary_wavenumber_per_cm": 85, "bonded_neighbours_Å": {"Ge6": "Ge5 2.45, Ge9 2.49, Ge21 2.73", "In145": "Ge22 2.57, Ge18 2.59, Ge5 2.72"}, "loewdin_charges_e": {"Ge6": 0.12, "In145": 0.29, "mean of all atoms": 0.03}, "moments_muB": {"cell": 1.0, "Ge6": 0.35, "Ge1": 0.13}, "gap_eV": {"r²SCAN+rVV10": 0.21, "HSE06-D3(BJ)": 0.45}, "dipole_e_Å": 0.01, "other_bonds_since_the_reactants": "Ge5–In145, Ge6–Ge9, Ge6–Ge21 and Ge18–In145 formed, and Ge6–Ge18, Ge6–Ge22, Ge6–In145 and Ge10–In145 parted"}, {"state": "the path's end", "is": "a minimum", "energy_eV": 0.35, "bonded_neighbours_Å": {"Ge6": "Ge5 2.51, Ge9 2.53, Ge21 2.63", "In145": "Ge22 2.57, Ge18 2.58, Ge5 2.70"}, "loewdin_charges_e": {"Ge6": 0.11, "In145": 0.29, "mean of all atoms": 0.03}, "moments_muB": {"cell": 1.0, "Ge6": 0.38, "Ge9": 0.11}, "gap_eV": {"r²SCAN+rVV10": 0.45, "HSE06-D3(BJ)": 0.71}, "dipole_e_Å": 0.01, "other_bonds_since_the_reactants": "Ge5–In145, Ge6–Ge9, Ge6–Ge21 and Ge18–In145 formed, and Ge6–Ge18, Ge6–Ge22, Ge6–In145 and Ge10–In145 parted"}]}, "structures": {"about": "Positions in Å of the reacting groups and the atoms that hold them, with the vacuum along +z. The slab is periodic in its plane, so two bonded atoms may be printed a cell apart. The minima and saddles are r²SCAN+rVV10's.", "the path's start": "Ge5 0.64 4.02 15.81; Ge6 3.17 4.04 15.24; Ge7 8.61 4.01 15.74; Ge9 0.94 7.98 14.87; Ge10 3.35 7.95 15.51; Ge18 3.91 1.94 14.16; Ge21 0.08 5.82 14.14; Ge22 3.87 6.05 13.93; In145 4.66 5.77 16.93", "saddle 1": "Ge5 0.65 4.00 15.82; Ge6 3.18 4.00 15.25; Ge7 8.58 4.02 15.65; Ge9 1.02 7.99 14.91; Ge10 3.42 7.97 15.70; Ge18 3.90 1.91 14.11; Ge21 0.12 5.84 14.16; Ge22 3.88 6.09 14.08; In145 5.66 4.41 16.46", "saddle 2": "Ge5 0.52 4.25 15.83; Ge6 2.92 5.41 16.35; Ge7 8.46 3.97 15.71; Ge9 0.88 8.09 14.86; Ge10 3.21 7.98 15.74; Ge18 4.05 1.79 14.15; Ge21 0.01 5.95 14.09; Ge22 3.79 6.11 14.05; In145 4.96 3.84 15.66", "saddle 3": "Ge5 0.24 3.95 15.46; Ge6 1.02 5.84 16.78; Ge7 8.62 4.01 15.73; Ge9 0.94 7.91 15.21; Ge10 3.48 8.10 15.77; Ge18 3.86 1.88 14.20; Ge21 0.15 5.91 13.91; Ge22 4.02 6.32 14.13; In145 3.07 4.17 15.23", "saddle 4": "Ge5 0.64 3.98 15.45; Ge6 0.39 6.10 16.65; Ge7 8.62 4.00 15.73; Ge9 0.92 8.00 15.13; Ge10 3.43 8.11 15.81; Ge18 3.93 1.73 14.18; Ge21 0.17 5.91 13.93; Ge22 4.05 6.34 14.18; In145 3.34 4.07 15.13", "the path's end": "Ge5 0.65 4.12 15.46; Ge6 -0.51 6.15 16.36; Ge7 8.63 4.01 15.73; Ge9 0.91 7.91 15.21; Ge10 3.43 8.08 15.81; Ge18 3.94 1.72 14.17; Ge21 0.11 5.94 13.81; Ge22 4.03 6.32 14.18; In145 3.33 4.04 15.12"}, "run_times": ["relaxations with the learned potential PET-MAD and D3(BJ), 5 runs (145 atoms): 53 to 193 s each on 8 vCPUs (AMD EPYC, Intel Xeon).", "a run of our DFT code that needed more memory, 17 runs (145 atoms): 385 to 1,152 s each on 16 vCPUs (AMD EPYC, AMD EPYC 9755, Intel Xeon).", "r²SCAN+rVV10 relaxation in our DFT code, with the learned potential PET-MAD choosing the steps, 10 runs (145 atoms): 349 to 1,215 s each on 32 vCPUs (AMD EPYC, Intel Xeon).", "r²SCAN+rVV10 single point in our DFT code, with a search for lower electronic states, 20 runs (145 atoms): 326 to 1,868 s each on 16 vCPUs (AMD EPYC, AMD EPYC 9755, Intel Xeon, Intel Xeon 6975P-C).", "search for the step's paths with the learned potential PET-MAD and D3(BJ) (145 atoms): 3,187 s on 16 vCPUs (Intel Xeon).", "r²SCAN+rVV10 search for saddles and their ends in our DFT code, with the learned potential PET-MAD choosing the steps (145 atoms): 35,373 s on 32 vCPUs (Intel Xeon).", "r²SCAN+rVV10 relaxation in our DFT code, with the learned potential PET-MAD choosing the steps (145 atoms): 388 s on 16 vCPUs (AMD EPYC).", "rev-vdW-DF2 single point in our DFT code, with a search for lower electronic states, 2 runs (145 atoms): 212 to 410 s each on 16 vCPUs (AMD EPYC).", "RPBE single point in our DFT code, with a search for lower electronic states, 2 runs (145 atoms): 211 to 351 s each on 16 vCPUs (AMD EPYC, Intel Xeon).", "HSE06-D3(BJ) single point in our DFT code, with a search for lower electronic states, 2 runs (145 atoms): 38 s each on one H100.", "rev-vdW-DF2 single points on 5 structures in our DFT code, with a search for lower electronic states (145 atoms): 2,362 s on 16 vCPUs (AMD EPYC).", "RPBE single points on 5 structures in our DFT code, with a search for lower electronic states (145 atoms): 3,756 s on 16 vCPUs (AMD EPYC 9755).", "HSE06-D3(BJ) single points on 5 structures in our DFT code, with a search for lower electronic states (145 atoms): 208 s on one H100.", "r²SCAN+rVV10 force constants by finite differences in our DFT code, 6 runs (145 atoms): 1,016 to 2,343 s each on 32 vCPUs (AMD EPYC, AMD EPYC 9755, Intel Xeon)."]}